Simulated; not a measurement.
{"formula": "In2SnSe", "space_group": "I-42d", "property": "electronic permittivity and Born charges", "method": {"name": "HSE06 perturbation theory, with the ions held, on the structure from r²SCAN+rVV10", "program": "dft", "known_error": "In our tests of HSE06 on 19 crystals without moments, the electronic permittivity was typically 2% from the measured one, and at worst 35% too low."}, "notes": ["HSE06, or a U, can also open a gap in a crystal that is really a metal, and an insulator's response then doesn't apply to it.", "The structure's stability wasn't tested in HSE06."], "caution": "Some of these results are doubtful; see the notes after them.", "values": {"electronic_permittivity": null, "refractive_index": null, "principal_refractive_indices": null, "birefringence": null, "reflectance_below_the_gap": null, "electronic_polarisability_Å3_per_formula_unit": null, "electronic_permittivity_tensor": null, "born_charges_e": null}, "structure": {"cell": {"a": 6.34, "c": 12.959}, "sites": [["In", "8d", 0.2526, 0.25, 0.125], ["Sn", "4a", 0, 0, 0], ["Se", "4b", 0, 0, 0.5]], "relaxed_in": "r²SCAN+rVV10", "starting_structure": "a calculated one from the Alexandria database"}, "ground_state": {"method": "r²SCAN+rVV10", "program": "dft", "energy_above_hull_meV_per_atom": 54, "magnetic_order": "none"}, "notes_on_the_results": {"notes": ["The numbers that follow are only as calculated, and are too unsure to count as results. The response to a field didn't converge with the k-points of our usual mesh, and no finer one was run. In HSE06 the least direct gap is under our limit of 0.3 eV, below which the response to a field may not be converged.", "Electronic permittivity ε∞, with the ions held: 12.51 in the plane of a and b and 17.88 along c, with a mean of 14.30. Well below the gap and above the vibrations, the mean gives a refractive index of 3.781, and the birefringence is 0.692, with the higher index for a field along c.", "Born charges in e, as means over directions: In +2.37 (principal values +2.19, +2.23 and +2.68), Sn −0.43 (principal values −0.77, −0.77 and +0.24), Se −4.31 (principal values −5.15, −3.89 and −3.89).", "The crystal has no gap in r²SCAN+rVV10, and a separate run found one of 0.13 eV in HSE06. Band gap in HSE06, with spin–orbit coupling: none, or under 0.05 eV, against 0.13 eV without it.", "Where the gap without exact exchange is narrow or closed, as it is here, HSE06's electronic permittivity can be far off.", "The remaining notes are on the crystal's structure and ground state.", "The ground state's bands, in r²SCAN+rVV10, touch or overlap only slightly, and that functional can close a real gap."]}, "run_times": {"this_property": ["HSE06 single point (8 atoms, 32 k-points): 26 s on 16 vCPUs (AMD EPYC).", "HSE06 DFPT permittivity and Born charges with their ground state (8 atoms, 32 k-points): 14 min on 32 vCPUs (AMD EPYC).", "Together these used 7.5 vCPU-hours."]}}